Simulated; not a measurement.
{"formula": "Ba2PdIn3", "space_group": "Cm", "property": "plasma frequency and Fermi velocity", "method": {"name": "r²SCAN", "program": "The DFT code and BoltzTraP2 26.3.1", "known_error": "In our tests on 28 metals, its plasma frequencies missed the measured ones by 13% in the median and were mostly too high, most of all in the magnets Fe and FeSn, at 1.7 and 2.6 times the measured."}, "notes": ["BoltzTraP2 interpolated the bands from 319 irreducible k-points. The sums over the Fermi surface are at 300 K, without spin–orbit coupling. The plasma frequency is Drude's, unscreened. All electrons are taken to have one mean free path λ, which isn't calculated. Correlations that make electrons heavier are left out."], "structure": {"cell": {"a": 12.287, "b": 4.808, "c": 8.175, "beta": 129.59}, "sites": [["Ba", "2a", 0, 0, 0], ["Ba", "2a", 0.1315, 0, 0.599], ["Pd", "2a", 0.4159, 0, 0.5901], ["In", "2a", 0.3725, 0, 0.2104], ["In", "2a", 0.697, 0, 0.9805], ["In", "2a", 0.7702, 0, 0.4079]], "relaxed_in": "r²SCAN", "starting_structure": "a calculated one from the Alexandria database"}, "values": {"plasma_frequency_eV": 2.62, "rms_fermi_velocity_1e5_m_per_s": 5.44, "resistivity_times_mean_free_path_1e-16_ohm_m2": 41.5, "lowest_plasma_frequency_eV": 1.74, "highest_plasma_frequency_eV": 3.09, "resistivity_times_mean_free_path_along_best_axis_1e-16_ohm_m2": 26.9, "resistivity_times_mean_free_path_along_worst_axis_1e-16_ohm_m2": 93.4}, "ground_state": {"method": "r²SCAN", "program": "dft", "energy_above_hull_meV_per_atom": 37, "magnetic_order": "none"}, "notes_on_the_results": {"notes": ["The plasma frequency is 3.09 eV along b, 2.83 at 11° from the normal to the bc plane and 1.74 at 11° from c, with a root mean square of 2.62. On their own k-mesh, these sums have 0.28 states per eV and atom at the Fermi level.", "The resistivity times λ is 26.9 × 10⁻¹⁶ Ω m² along b, 40.9 at 8° from the normal to the bc plane and 93.4 at 8° from c, with a harmonic mean of 41.5."]}, "run_times": {"this_property": ["r²SCAN single point with band energies (6 atoms, 240 k-points, bands at 116 k-points): 35 s on 4 vCPUs (AMD EPYC).", "r²SCAN single point with band energies, 2 runs (6 atoms, 240 k-points): 16 s (bands at 319 k-points) and 18 s (bands at 320 k-points) on 16 vCPUs (AMD EPYC).", "BoltzTraP2, band interpolation and Boltzmann transport, 2 runs (6 atoms, 4 bands): 4 s (116 irreducible k-points) and 5 s (319 irreducible k-points) on 4 vCPUs (AMD EPYC).", "Together these used 12 vCPU-minutes."]}}